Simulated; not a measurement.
{"series": "Ions by the loss of H from GeH₃₋ₙFₙ, in the gas", "what_changes": "the number of H ligands that F replaces, n", "about": "These values are gathered from the members' own records, and the series may have further members that aren't given here. A pair of members is compared in the methods that have both. The methods disagree on it if two put it in opposite orders, each by more than any stated margin, and it's otherwise too close to tell if one is within that margin. Signs are counted likewise. A percentage is null where the mean size is within the margin. Agreement between methods doesn't show that they're right.", "quantities": [{"quantity": "the threshold at 0 K of dissociative attachment, with the electron on what is lost, in eV", "methods_and_checks": ["A threshold is the least energy that an electron has to bring for the parts at rest, with no barrier or resonance calculated, and a negative one means that the step gives out energy. Single points in PySCF, in a triple-zeta basis with diffuse functions (quadruple zeta for CCSD(T)), on ωB97X-D3(BJ) structures, with a shared spin–orbit shift and, unless the value is vertical, zero-point energy. A member may never have been made. Each ion has the lowest form that any start reached. Other isomers weren't searched for, and may lie lower. Thresholds of attachment aren't checked against measurements."], "members": [{"member": "e⁻ + GeH3 → GeH2 + H⁻", "ωB97M-V": 1.6, "PBE0-D3(BJ)": 1.87, "r²SCAN-D4": 1.93, "B2GP-PLYP-D3(BJ)": 1.9, "CCSD(T)": 1.72}, {"member": "e⁻ + GeH2F → GeHF + H⁻", "ωB97M-V": 1.0, "PBE0-D3(BJ)": 1.28, "r²SCAN-D4": 1.31, "B2GP-PLYP-D3(BJ)": 1.3, "CCSD(T)": 1.12}, {"member": "e⁻ + GeHF2 → GeF2 + H⁻", "ωB97M-V": 0.17, "PBE0-D3(BJ)": 0.45, "r²SCAN-D4": 0.47, "B2GP-PLYP-D3(BJ)": 0.46, "CCSD(T)": 0.28}], "agreement": {"margin": 0.05, "all methods": {"on_each_member's_sign": {"agree": 3, "disagree": 0}, "on_each_pair's_order": {"agree": 3, "disagree": 0}}, "PBE0-D3(BJ) against ωB97M-V": {"on_each_member's_sign": {"agree": 3, "disagree": 0}, "on_each_pair's_order": {"agree": 3, "disagree": 0}, "mean_difference": 0.277, "mean_absolute_difference_as_percent_of_the_mean_size": 30.0, "mean_absolute_difference_in_changes_between_members_as_percent_of_their_mean_size": 0.7}, "r²SCAN-D4 against ωB97M-V": {"on_each_member's_sign": {"agree": 3, "disagree": 0}, "on_each_pair's_order": {"agree": 3, "disagree": 0}, "mean_difference": 0.313, "mean_absolute_difference_as_percent_of_the_mean_size": 33.9, "mean_absolute_difference_in_changes_between_members_as_percent_of_their_mean_size": 2.1}, "B2GP-PLYP-D3(BJ) against ωB97M-V": {"on_each_member's_sign": {"agree": 3, "disagree": 0}, "on_each_pair's_order": {"agree": 3, "disagree": 0}, "mean_difference": 0.297, "mean_absolute_difference_as_percent_of_the_mean_size": 32.1, "mean_absolute_difference_in_changes_between_members_as_percent_of_their_mean_size": 0.7}, "CCSD(T) against ωB97M-V": {"on_each_member's_sign": {"agree": 3, "disagree": 0}, "on_each_pair's_order": {"agree": 3, "disagree": 0}, "mean_difference": 0.117, "mean_absolute_difference_as_percent_of_the_mean_size": 12.6, "mean_absolute_difference_in_changes_between_members_as_percent_of_their_mean_size": 0.7}}}, {"quantity": "the threshold at 0 K of dissociative ionisation, in eV", "methods_and_checks": ["A threshold is the least energy that an electron has to bring for the parts at rest, with no barrier or resonance calculated, and a negative one means that the step gives out energy. Single points in PySCF, in a triple-zeta basis with diffuse functions (quadruple zeta for CCSD(T)), on ωB97X-D3(BJ) structures, with a shared spin–orbit shift and, unless the value is vertical, zero-point energy. A member may never have been made. Each ion has the lowest form that any start reached. Other isomers weren't searched for, and may lie lower. The check that follows covers only the members that are marked as within it. On 16 measured thresholds of dissociative ionisation (of halomethanes, three hydrides and three carbonyls), ωB97M-V is off by a mean of 0.25 eV (2.1%), which passes the limit of 3% that was set beforehand, as do its trends."], "members": [{"member": "e⁻ + GeH3 → GeH2⁺ (as loosely held pieces) + H + 2 e⁻", "note": "GeH2⁺ has 2 stretched or broken Ge–H bonds (2.19 Å) and 1 new H–H contact at a bonding distance (0.77 Å). Without the long bonds, its pieces are Ge (Hirshfeld charge +0.82) and H2 (Hirshfeld charge +0.18). So this value isn't comparable with an intact ion's.", "ωB97M-V": 11.1, "PBE0-D3(BJ)": 11.25, "r²SCAN-D4": 11.51, "B2GP-PLYP-D3(BJ)": 11.15, "CCSD(T)": 11.33}, {"member": "e⁻ + GeH2F → GeHF⁺ + H + 2 e⁻", "ωB97M-V": 11.5, "PBE0-D3(BJ)": 11.52, "r²SCAN-D4": 11.6, "B2GP-PLYP-D3(BJ)": 11.49, "CCSD(T)": 11.65}, {"member": "e⁻ + GeHF2 → GeF2⁺ + H + 2 e⁻", "ωB97M-V": 12.47, "PBE0-D3(BJ)": 12.46, "r²SCAN-D4": 12.52, "B2GP-PLYP-D3(BJ)": 12.47, "CCSD(T)": 12.59}], "agreement": {"margin": 0.05, "all methods": {"on_each_member's_sign": {"agree": 3, "disagree": 0}, "on_each_pair's_order": {"agree": 3, "disagree": 0}}, "PBE0-D3(BJ) against ωB97M-V": {"on_each_member's_sign": {"agree": 3, "disagree": 0}, "on_each_pair's_order": {"agree": 3, "disagree": 0}, "mean_difference": 0.0533, "mean_absolute_difference_as_percent_of_the_mean_size": 0.5, "mean_absolute_difference_in_changes_between_members_as_percent_of_their_mean_size": 11.7}, "r²SCAN-D4 against ωB97M-V": {"on_each_member's_sign": {"agree": 3, "disagree": 0}, "on_each_pair's_order": {"agree": 3, "disagree": 0}, "mean_difference": 0.187, "mean_absolute_difference_as_percent_of_the_mean_size": 1.6, "mean_absolute_difference_in_changes_between_members_as_percent_of_their_mean_size": 26.3}, "B2GP-PLYP-D3(BJ) against ωB97M-V": {"on_each_member's_sign": {"agree": 3, "disagree": 0}, "on_each_pair's_order": {"agree": 3, "disagree": 0}, "mean_difference": 0.0133, "mean_absolute_difference_as_percent_of_the_mean_size": 0.2, "mean_absolute_difference_in_changes_between_members_as_percent_of_their_mean_size": 4.4}, "CCSD(T) against ωB97M-V": {"on_each_member's_sign": {"agree": 3, "disagree": 0}, "on_each_pair's_order": {"agree": 3, "disagree": 0}, "mean_difference": 0.167, "mean_absolute_difference_as_percent_of_the_mean_size": 1.4, "mean_absolute_difference_in_changes_between_members_as_percent_of_their_mean_size": 8.0}}}, {"quantity": "the threshold at 0 K of dissociative attachment, with the electron on what remains, in eV", "methods_and_checks": ["A threshold is the least energy that an electron has to bring for the parts at rest, with no barrier or resonance calculated, and a negative one means that the step gives out energy. Single points in PySCF, in a triple-zeta basis with diffuse functions (quadruple zeta for CCSD(T)), on ωB97X-D3(BJ) structures, with a shared spin–orbit shift and, unless the value is vertical, zero-point energy. A member may never have been made. Each ion has the lowest form that any start reached. Other isomers weren't searched for, and may lie lower. Thresholds of attachment aren't checked against measurements."], "members": [{"member": "e⁻ + GeH3 → GeH2⁻ + H", "ωB97M-V": 1.35, "PBE0-D3(BJ)": 1.29, "r²SCAN-D4": 1.31, "B2GP-PLYP-D3(BJ)": 1.38, "CCSD(T)": 1.38}, {"member": "e⁻ + GeH2F → GeHF⁻ + H", "ωB97M-V": 0.88, "PBE0-D3(BJ)": 0.84, "r²SCAN-D4": 0.88, "B2GP-PLYP-D3(BJ)": 0.91, "CCSD(T)": 0.93}, {"member": "e⁻ + GeHF2 → GeF2⁻ + H", "ωB97M-V": 0.22, "PBE0-D3(BJ)": 0.21, "r²SCAN-D4": 0.29, "B2GP-PLYP-D3(BJ)": 0.24, "CCSD(T)": 0.29}], "agreement": {"margin": 0.05, "all methods": {"on_each_member's_sign": {"agree": 3, "disagree": 0}, "on_each_pair's_order": {"agree": 3, "disagree": 0}}, "PBE0-D3(BJ) against ωB97M-V": {"on_each_member's_sign": {"agree": 3, "disagree": 0}, "on_each_pair's_order": {"agree": 3, "disagree": 0}, "mean_difference": -0.0367, "mean_absolute_difference_as_percent_of_the_mean_size": 4.5, "mean_absolute_difference_in_changes_between_members_as_percent_of_their_mean_size": 4.4}, "r²SCAN-D4 against ωB97M-V": {"on_each_member's_sign": {"agree": 3, "disagree": 0}, "on_each_pair's_order": {"agree": 3, "disagree": 0}, "mean_difference": 0.01, "mean_absolute_difference_as_percent_of_the_mean_size": 4.5, "mean_absolute_difference_in_changes_between_members_as_percent_of_their_mean_size": 9.7}, "B2GP-PLYP-D3(BJ) against ωB97M-V": {"on_each_member's_sign": {"agree": 3, "disagree": 0}, "on_each_pair's_order": {"agree": 3, "disagree": 0}, "mean_difference": 0.0267, "mean_absolute_difference_as_percent_of_the_mean_size": 3.3, "mean_absolute_difference_in_changes_between_members_as_percent_of_their_mean_size": 0.9}, "CCSD(T) against ωB97M-V": {"on_each_member's_sign": {"agree": 3, "disagree": 0}, "on_each_pair's_order": {"agree": 3, "disagree": 0}, "mean_difference": 0.05, "mean_absolute_difference_as_percent_of_the_mean_size": 6.1, "mean_absolute_difference_in_changes_between_members_as_percent_of_their_mean_size": 3.5}}}]}